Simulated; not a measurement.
{"material": "amorphous SiO₂/largely crystalline HfO₂ with an oxide layer of 50% Ce and 50% Cs, at 3.6×10¹⁴ cations/cm²", "family": "thinner and thicker dipole layers between amorphous silica and largely crystalline hafnia", "design": {"dopant": "Ce", "codopant": "Cs", "share": 50, "cations": 4}, "added_cations_1e14_per_cm2": {"Ce": 1.81, "Cs": 1.81}, "method": "Learned potentials made this structure. NEP89 quenched the two films, and PET-MAD relaxed them, and then, with every mass set to 25 u, melted the middle of the stack at 5000 K, held it at 3200 K for 4.5 ps, cooled it to 1400 K in 9 ps and then to 100 K, and relaxed it. r²SCAN at 500 eV (PAW, Γ point, dipole correction) then relaxed it for up to 12 steps, towards 0.12 eV/Å. Atoms tagged 0 stayed where the potentials put them, and those tagged 2 moved as one body. The undoped stacks' and crystalline oxides' values were calculated beforehand in the DFT code, with the same PAW files. A threshold shift is the vacuum step of a blank, which is the same stack with a layer of HfO₂, less this stack's. The blank's layer has as many cations as this one. What HSE06 adds to the blank is taken from a blank with eight. No cell was tested for whether bonds still join the silica to the hafnia.", "check_against_measurements": "At this dose the method failed its check. With La, Al and Y, mean shifts from the blank were 0.165 V off, where predicting no shift gives 0.166, though the three came out in the measured order. From the stack with no layer, which wasn't the check's zero, they were 0.05 V off. The measured values were interpolated or scaled from other doses, and the other elements and quantities are unchecked at this one. No measured shift was compared for Ce. No measured shift was compared for Cs.", "limits": "There is no silicon channel, gate metal or fixed charge, and the layer was put at the interface by hand. The potentials have no explicit long-range electrostatics. PET-MAD's energies favour large dipoles more than r²SCAN's do, so it probably exaggerates differences between layers. The slab's free faces can set its gap. The melt's height is fixed by an assumed volume for each oxide, which the added thickness mostly repeats.", "note": "This is one small glass. Its step scatters from glass to glass by 0.6 to 1.2 V, depending on the layer, so only the mean of many is a prediction. A state's shares are as the DFT code divides it among the atoms, and another division would give other shares.", "zero_of_the_shifts": "The blank only adds HfO₂ to HfO₂, which should shift nothing, yet its vacuum step lies 0.21 ± 0.05 V from that of the stack with no layer, for an unknown cause. So the zero of these shifts is unsure by about that much, and those from the blank were mostly more negative than the measured ones.", "threshold_shift_of_all_cells_V": {"mean": -0.886, "standard_error": 0.075, "cells": 119, "mean_from_the_stack_with_no_layer": -0.658}, "r2SCAN": {"vacuum_step_hafnia_less_silica_eV": -0.829, "slab_gap_eV": 0.69, "highest_filled_state_shares": {"Si": 0.03, "O": 0.96, "Hf": 0.01, "Ce": 0.0, "Cs": 0.0}, "lowest_empty_state_shares": {"Si": 0.0, "O": 0.03, "Hf": 0.0, "Ce": 0.96, "Cs": 0.0}, "threshold_shift_V": -0.749, "largest_force_left_eV_per_angstrom": 0.069, "dopants": {"Ce": {"effective_coordination_number": 4.66, "oxygen_bond_angstrom": 2.229, "share_of_its_oxygens_on_Si": 0.82, "share_of_its_oxygens_on_Hf": 0.45}, "Cs": {"effective_coordination_number": 7.61, "oxygen_bond_angstrom": 3.256, "share_of_its_oxygens_on_Si": 0.5, "share_of_its_oxygens_on_Hf": 0.62}}, "Si_O_Si_bridges": 42, "oxygens_on_one_Si": 12, "O_O_bonds": 0}, "structure_from_the_learned_potentials": {"cell_angstrom": [10.5, 10.5, 28.0], "elements": "Si O O O O Si O Si O O O O O O O O Si O O O O Si Si O Si Si Si Si O O O O O O O O O Si O O O Si Si O O O Si O Si Si Si Si O O Si O O O O O O O Si Si O O Si Si O Si O O O O O O O Hf O O O O O O Hf Hf Hf Hf Hf Hf Hf O O Hf Hf Hf Hf Hf Hf Hf Hf Hf Hf O O O O O Hf O O O Hf O O Hf O O O O O O O O O O O O O Hf O O Hf O O O O O Hf O O O O O O O Ce Ce O O Cs O Cs", "tags": "000001100110010111111111100010001000000110111110011101001001010011111110221112121112121112222121111112212212211121221112221222122211222211122112111111111", "positions_angstrom": [[9.438, 1.567, 7.154], [3.667, 6.087, 7.314], [10.252, 8.343, 5.534], [7.912, 2.169, 7.307], [0.241, 3.894, 8.435], [1.758, 0.236, 13.747], [6.391, 2.463, 13.677], [0.986, 3.529, 7.062], [6.335, 0.138, 7.068], [6.869, 5.497, 11.155], [4.694, 1.777, 15.463], [3.45, 8.221, 8.837], [4.907, 9.695, 5.177], [1.542, 1.96, 10.424], [9.073, 8.654, 8.033], [2.331, 6.339, 12.472], [2.559, 5.27, 11.284], [6.964, 2.138, 11.228], [1.396, 5.448, 10.141], [6.532, 0.182, 15.278], [1.404, 9.338, 12.943], [5.53, 6.248, 10.662], [7.634, 2.53, 12.64], [10.397, 8.022, 10.315], [10.413, 5.075, 9.494], [6.342, 1.71, 7.424], [2.511, 9.424, 8.247], [1.383, 8.343, 5.737], [0.503, 1.027, 14.364], [2.467, 2.821, 7.184], [5.47, 8.047, 7.117], [5.261, 2.635, 6.608], [8.175, 4.051, 12.807], [9.355, 0.16, 6.373], [1.267, 4.969, 6.388], [10.402, 2.577, 6.298], [9.43, 6.233, 8.774], [3.481, 10.419, 5.588], [10.253, 1.352, 8.548], [1.73, 10.205, 9.375], [5.6, 6.512, 9.082], [2.72, 5.62, 6.067], [5.643, 1.181, 14.28], [9.427, 4.563, 10.679], [5.859, 1.795, 8.96], [4.13, 5.473, 10.851], [2.749, 2.18, 11.483], [7.583, 8.795, 5.788], [6.082, 9.27, 6.253], [5.746, 1.338, 10.49], [6.637, 8.848, 11.261], [9.158, 7.746, 9.326], [2.229, 6.995, 5.303], [10.13, 0.12, 10.962], [9.071, 9.065, 6.444], [2.196, 9.582, 5.018], [8.87, 1.66, 15.722], [1.453, 8.596, 7.343], [3.56, 4.339, 5.4], [5.442, 7.713, 11.426], [3.37, 10.364, 7.229], [7.832, 8.216, 10.265], [4.518, 7.212, 8.126], [3.714, 2.834, 6.087], [4.807, 0.087, 13.496], [9.052, 6.588, 12.389], [9.396, 0.846, 14.474], [8.405, 5.278, 11.741], [2.468, 1.334, 12.816], [0.581, 0.773, 9.836], [7.374, 8.989, 12.693], [3.457, 1.497, 5.158], [0.228, 9.823, 20.955], [3.733, 2.049, 21.163], [9.124, 9.742, 14.414], [6.972, 1.241, 18.166], [2.654, 10.083, 14.939], [7.231, 0.577, 22.544], [5.405, 3.246, 19.336], [7.227, 9.823, 20.957], [4.044, 3.795, 17.138], [2.239, 5.92, 18.426], [1.946, 3.568, 19.365], [5.479, 6.984, 22.975], [7.043, 4.802, 18.907], [3.731, 0.575, 22.543], [7.307, 8.776, 14.898], [7.329, 9.9, 18.799], [1.838, 7.457, 17.235], [1.979, 8.414, 21.44], [8.98, 3.167, 21.459], [8.978, 4.541, 22.929], [1.981, 1.727, 22.979], [9.059, 7.49, 17.31], [5.48, 8.414, 21.439], [0.377, 9.985, 18.872], [8.771, 2.317, 17.603], [5.38, 2.352, 17.399], [4.445, 10.006, 15.811], [3.739, 4.678, 18.85], [3.593, 9.775, 18.879], [7.229, 5.833, 22.554], [3.729, 5.834, 22.554], [5.54, 9.033, 19.318], [8.979, 6.983, 22.975], [5.478, 9.788, 22.906], [3.521, 8.701, 17.14], [1.977, 4.541, 22.928], [5.481, 3.166, 21.46], [5.402, 5.845, 18.737], [4.256, 1.804, 10.972], [9.336, 0.663, 18.576], [0.229, 5.833, 22.553], [2.375, 7.072, 15.271], [3.728, 4.574, 20.974], [0.23, 0.577, 22.543], [7.08, 3.618, 17.205], [4.541, 0.503, 17.614], [5.258, 8.295, 14.918], [0.228, 4.575, 20.973], [5.479, 4.542, 22.928], [7.23, 4.576, 20.973], [1.957, 8.472, 19.279], [0.23, 2.052, 21.164], [8.982, 9.786, 22.908], [1.978, 6.983, 22.973], [2.012, 0.519, 18.765], [3.73, 7.297, 21.158], [0.229, 7.297, 21.156], [8.98, 8.412, 21.44], [7.526, 8.976, 17.027], [8.939, 3.512, 19.343], [1.982, 3.166, 21.46], [8.981, 1.726, 22.981], [7.229, 7.296, 21.157], [7.232, 2.051, 21.165], [10.455, 3.396, 17.273], [8.509, 6.029, 18.512], [0.339, 4.639, 18.688], [5.482, 1.726, 22.982], [1.981, 9.788, 22.908], [0.262, 8.786, 17.203], [8.986, 8.644, 19.264], [3.725, 9.822, 20.955], [8.268, 7.134, 15.483], [8.765, 1.491, 13.098], [3.175, 7.933, 13.64], [9.759, 8.794, 12.142], [2.6, 3.755, 11.882], [0.172, 6.196, 17.156], [5.713, 5.18, 14.995], [6.026, 10.227, 10.661], [0.481, 4.513, 14.571]]}, "structure_after_r2SCAN": {"cell_angstrom": [10.5, 10.5, 28.0], "elements": "Si O O O O Si O Si O O O O O O O O Si O O O O Si Si O Si Si Si Si O O O O O O O O O Si O O O Si Si O O O Si O Si Si Si Si O O Si O O O O O O O Si Si O O Si Si O Si O O O O O O O Hf O O O O O O Hf Hf Hf Hf Hf Hf Hf O O Hf Hf Hf Hf Hf Hf Hf Hf Hf Hf O O O O O Hf O O O Hf O O Hf O O O O O O O O O O O O O Hf O O Hf O O O O O Hf O O O O O O O Ce Ce O O Cs O Cs", "tags": "000001100110010111111111100010001000000110111110011101001001010011111110221112121112121112222121111112212212211121221112221222122211222211122112111111111", "positions_angstrom": [[9.438, 1.567, 7.154], [3.667, 6.087, 7.314], [10.252, 8.343, 5.534], [7.912, 2.169, 7.307], [0.241, 3.894, 8.435], [1.651, 0.237, 13.762], [6.288, 2.457, 13.719], [0.986, 3.529, 7.062], [6.335, 0.138, 7.068], [6.813, 5.446, 11.147], [4.55, 1.774, 15.494], [3.45, 8.221, 8.837], [4.907, 9.695, 5.177], [1.489, 1.954, 10.43], [9.073, 8.654, 8.033], [2.317, 6.306, 12.53], [2.523, 5.247, 11.321], [6.876, 2.105, 11.259], [1.348, 5.435, 10.195], [6.385, 0.181, 15.319], [1.297, 9.325, 12.982], [5.488, 6.214, 10.656], [7.529, 2.499, 12.677], [10.353, 8.018, 10.348], [10.385, 5.058, 9.506], [6.342, 1.71, 7.424], [2.511, 9.424, 8.247], [1.383, 8.343, 5.737], [0.388, 1.007, 14.384], [2.467, 2.821, 7.184], [5.47, 8.047, 7.117], [5.261, 2.635, 6.608], [8.111, 4.008, 12.808], [9.355, 0.16, 6.373], [1.267, 4.969, 6.388], [10.402, 2.577, 6.298], [9.43, 6.233, 8.774], [3.481, 10.419, 5.588], [10.253, 1.352, 8.548], [1.72, 10.196, 9.38], [5.582, 6.486, 9.079], [2.72, 5.62, 6.067], [5.505, 1.182, 14.313], [9.369, 4.535, 10.663], [5.841, 1.78, 8.958], [4.077, 5.466, 10.849], [2.692, 2.157, 11.489], [7.583, 8.795, 5.788], [6.082, 9.27, 6.253], [5.683, 1.314, 10.484], [6.588, 8.832, 11.247], [9.139, 7.743, 9.328], [2.229, 6.995, 5.303], [10.087, 0.098, 10.955], [9.071, 9.065, 6.444], [2.196, 9.582, 5.018], [8.755, 1.644, 15.764], [1.453, 8.596, 7.343], [3.56, 4.339, 5.4], [5.415, 7.682, 11.405], [3.37, 10.364, 7.229], [7.806, 8.222, 10.26], [4.518, 7.212, 8.126], [3.714, 2.834, 6.087], [4.696, 0.102, 13.49], [8.974, 6.554, 12.377], [9.279, 0.828, 14.519], [8.344, 5.229, 11.737], [2.366, 1.312, 12.817], [0.554, 0.754, 9.84], [7.297, 8.977, 12.691], [3.457, 1.497, 5.158], [0.027, 9.838, 21.013], [3.531, 2.065, 21.222], [8.999, 9.723, 14.456], [6.789, 1.233, 18.194], [2.548, 10.086, 14.953], [7.03, 0.592, 22.602], [5.204, 3.237, 19.384], [7.026, 9.838, 21.015], [3.861, 3.808, 17.172], [2.076, 5.927, 18.458], [1.754, 3.576, 19.416], [5.278, 6.999, 23.033], [6.844, 4.805, 18.968], [3.529, 0.591, 22.601], [7.162, 8.787, 14.933], [7.131, 9.901, 18.852], [1.647, 7.48, 17.317], [1.778, 8.43, 21.498], [8.779, 3.183, 21.518], [8.777, 4.557, 22.987], [1.78, 1.742, 23.037], [8.869, 7.511, 17.361], [5.279, 8.429, 21.498], [0.173, 9.998, 18.93], [8.587, 2.325, 17.65], [5.196, 2.373, 17.46], [4.305, 10.035, 15.893], [3.55, 4.675, 18.902], [3.395, 9.786, 18.936], [7.028, 5.849, 22.612], [3.528, 5.849, 22.612], [5.344, 9.046, 19.365], [8.778, 6.998, 23.033], [5.277, 9.803, 22.965], [3.34, 8.723, 17.178], [1.776, 4.557, 22.986], [5.28, 3.181, 21.518], [5.206, 5.839, 18.793], [4.185, 1.761, 10.958], [9.147, 0.686, 18.639], [0.028, 5.848, 22.611], [2.186, 7.115, 15.313], [3.526, 4.589, 21.032], [0.029, 0.592, 22.601], [6.897, 3.62, 17.249], [4.347, 0.528, 17.679], [5.073, 8.304, 14.927], [0.027, 4.59, 21.031], [5.278, 4.557, 22.986], [7.029, 4.591, 21.032], [1.76, 8.468, 19.313], [0.029, 2.067, 21.222], [8.781, 9.802, 22.966], [1.777, 6.998, 23.031], [1.814, 0.514, 18.824], [3.529, 7.313, 21.216], [0.027, 7.312, 21.214], [8.779, 8.428, 21.498], [7.315, 8.984, 17.054], [8.745, 3.535, 19.38], [1.78, 3.181, 21.518], [8.779, 1.741, 23.04], [7.028, 7.312, 21.215], [7.03, 2.067, 21.223], [10.275, 3.407, 17.322], [8.242, 6.076, 18.531], [0.158, 4.63, 18.749], [5.281, 1.742, 23.04], [1.78, 9.804, 22.966], [0.071, 8.805, 17.248], [8.791, 8.658, 19.301], [3.524, 9.837, 21.013], [8.1, 7.15, 15.504], [8.648, 1.445, 13.133], [3.056, 7.944, 13.716], [9.662, 8.779, 12.165], [2.572, 3.729, 11.904], [-0.021, 6.219, 17.258], [5.604, 5.176, 15.062], [5.959, 10.198, 10.64], [0.383, 4.433, 14.657]]}, "run_times": ["melt and quench of 2 cells with the learned potential PET-MAD, 64 runs (153 atoms): 3,071 to 5,132 s each on 4 vCPUs (AMD EPYC, Intel Xeon).", "r²SCAN relaxation, 125 runs (153 atoms): 310 to 4,930 s each on 16 vCPUs (AMD EPYC, Intel Xeon).", "HSE06 single point, 4 runs (153 atoms): 398 to 984 s each on 16 vCPUs (AMD EPYC, Intel Xeon).", "r²SCAN relaxation, with no result as it passed its time limit: 21,604 s on 16 vCPUs (AMD EPYC)."]}